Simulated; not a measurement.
{"formula": "SrLaAgSeS2", "space_group": "Cmcm", "property": "Seebeck coefficient against doping and temperature", "of": {"carriers": "electrons"}, "method": {"name": "Boltzmann equation at a constant relaxation time, on HSE06's bands with spin–orbit coupling, as our own script fitted them to its levels and r²SCAN's", "program": "The DFT code and BoltzTraP2 26.3.1", "known_error": "In our only tests with gaps over 1 eV in r²SCAN, on three oxides and TiCoSb, whose gaps reach 2.2 eV, it fell short of all 14 measured coefficients, typically by a third. Our checks add no k-points between the lines that a note describes, so a value can occasionally be off by several times what they show, above all where many bands cross near an edge, as in a supercell."}, "notes": ["Each mass is that of one parabolic band with as many electrons and the same conductivity or Seebeck coefficient.", "The values without an axis are for grains of all orientations side by side.", "While one sign of carrier conducts, the coefficient depends on how the relaxation time changes with energy, and not on its length. The second set of values has scattering in proportion to the density of states, which in doped crystals missed measurements by more, nearly always falling short, and sometimes had the wrong sign.", "The highest power factor is sought among the dopings of 10¹⁷ to 10²¹ per cm³ that give the coefficient the carriers' own sign, and leave the Fermi level within 0.5 eV of the gap.", "Doping only moves the Fermi level in the static crystal's bands, which is crude at 10²¹ per cm³. Phonon drag and polarons are left out, and whether the crystal can be so doped or so heated isn't calculated.", "The remaining notes are on the crystal's structure and ground state.", "r²SCAN+rVV10 puts Cu's and Ag's filled d levels too high, so such a compound's gap is typically 0.6 to 1.1 eV too narrow, and can close."], "values": {"net_doping_per_cm3": [1e+18, 1e+19, 1e+20, 1e+21], "seebeck_coefficient_microvolt_per_K": {"300 K": [-499, -303, -125, -35], "600 K": [-586, -389, -199, -65], "900 K": [-640, -442, -248, -88]}, "seebeck_coefficient_with_scattering_by_density_of_states_microvolt_per_K": {"300 K": [-461, -265, -94, -19], "600 K": [-541, -344, -156, -40], "900 K": [-590, -392, -200, -59]}, "seebeck_coefficient_by_axis_microvolt_per_K": {"a": {"300 K": [-498, -302, -126, -38], "600 K": [-589, -392, -203, -71], "900 K": [-646, -448, -255, -96]}, "b": {"300 K": [-512, -315, -132, -18], "600 K": [-590, -392, -198, -42], "900 K": [-631, -433, -237, -63]}, "c": {"300 K": [-491, -294, -116, -36], "600 K": [-576, -378, -190, -61], "900 K": [-629, -432, -239, -80]}}, "conductivity_over_relaxation_time_1e18_per_ohm_m_s": {"300 K": [0.032, 0.32, 3.2, 28], "600 K": [0.031, 0.31, 3.1, 28], "900 K": [0.031, 0.3, 3.0, 27]}, "conductivity_over_relaxation_time_by_axis_1e18_per_ohm_m_s": {"a": {"300 K": [0.057, 0.57, 5.7, 55], "600 K": [0.057, 0.57, 5.6, 55], "900 K": [0.056, 0.56, 5.6, 55]}, "b": {"300 K": [0.016, 0.17, 1.8, 14], "600 K": [0.018, 0.18, 1.8, 13], "900 K": [0.017, 0.17, 1.7, 12]}, "c": {"300 K": [0.022, 0.22, 2.1, 16], "600 K": [0.02, 0.2, 1.9, 16], "900 K": [0.019, 0.18, 1.8, 15]}}, "fermi_level_above_the_conduction_band_bottom_eV": {"300 K": [-0.09, -0.02, 0.07, 0.33], "600 K": [-0.22, -0.1, 0.04, 0.32], "900 K": [-0.39, -0.21, -0.01, 0.31]}, "conductivity_mass_in_electron_masses": {"300 K": [0.89, 0.89, 0.88, 1.0], "600 K": [0.9, 0.9, 0.9, 1.0], "900 K": [0.92, 0.92, 0.93, 1.0]}, "seebeck_mass_in_electron_masses": {"300 K": [1.0, 1.0, 1.0, 1.2], "600 K": [1.0, 1.0, 1.0, 1.1], "900 K": [1.0, 1.0, 1.0, 1.0]}, "highest_power_factor_over_relaxation_time_1e10_W_per_m_K2_s": {"300 K": 5.0, "600 K": 14, "900 K": 24}, "doping_at_that_power_factor_per_cm3": {"300 K": 9e+19, "600 K": 3e+20, "900 K": 4e+20}, "seebeck_coefficient_at_that_power_factor_microvolt_per_K": {"300 K": -135, "600 K": -134, "900 K": -137}, "gap_of_these_bands_eV": 2.56}, "structure": {"cell": {"a": 4.162, "b": 13.539, "c": 11.029}, "sites": [["Ag", "4c", 0, 0.4778, 0.25], ["Sr", "4c", 0, 0.7649, 0.25], ["La", "4a", 0, 0, 0], ["Se", "4c", 0, 0.0979, 0.25], ["S", "8f", 0, 0.3621, 0.0721]], "relaxed_in": "r²SCAN+rVV10", "starting_structure": "a calculated one from the Open Quantum Materials Database"}, "ground_state": {"method": "r²SCAN+rVV10", "program": "dft", "energy_above_hull_meV_per_atom": 67, "magnetic_order": "none"}, "notes_on_the_results": {"notes": ["The bands are r²SCAN's, corrected by a fit to HSE06's own levels at 36 k-points. Near the edges the fit misses a point that is left out of it by about 5 meV, on average.", "The bands have a gap of 2.56 eV, against a gap of 2.14 eV in r²SCAN with spin–orbit coupling. HSE06 places f bands only roughly, so these results would be unreliable if the narrow f bands of La lay near a band edge, which this calculation doesn't tell.", "Within 0.3 eV of their bottom, the conduction bands have minima at the zone-boundary point k = (0, 1, 0) (one valley). Here k is in the reciprocal axes of the conventional cell. Valleys with a barrier of under 15 meV between them count as one. Where two bands cross, the interpolation can make the crossing look like a valley.", "The sums count the calculated bands' states within 1.2 eV of the band edges, with BoltzTraP2's limit on the Fermi function's argument (fd._FD_XMAX) set to 60. For the second set, our script finds the mean squared velocity at each energy in bins of 0.005 meV, on up to eight randomly shifted k-meshes.", "BoltzTraP2 interpolated the bands from 330 k-points that symmetry leaves distinct, and misses further points near the edges by about 1 meV. The crystal's lattice planes lie up to 11.0 Å apart, so each k-point near a band edge was put on a line of 12 across the zone, at right angles to those planes. As a check, the sums were repeated with lines of half as many, and with a Fourier series that is smoother from one line to the next, each time with other random shifts. That changes the given tables of Seebeck coefficients and conductivities by 5% or less, with a coefficient's size taken as at least 86 μV/K and at most 500."]}, "run_times": {"this_property": ["r²SCAN single point, 2 runs (12 atoms): 13 s (40 k-points) and 24 s (144 k-points) on 4 vCPUs (AMD EPYC).", "r²SCAN single point with band energies, 2 runs (12 atoms, 40 k-points): 13 s (bands at 8 k-points) and 32 s (bands at 52 k-points) on 4 vCPUs (AMD EPYC).", "r²SCAN+SOC single point with band energies, 6 runs (12 atoms, 40 k-points): from 6 s (bands at 6 k-points) to 36 s (bands at 25 k-points) on 16 vCPUs, summing to 2.3 min.", "Gaussian-process model of a hybrid's correction to the bands, 3 runs: 1 to 2 s each on 4 vCPUs (AMD EPYC), summing to 5 s.", "HSE06+SOC single point with band energies, 2 runs (12 atoms, 12 k-points, light settings): 93 s (bands at 18 k-points) and 4.9 min (bands at 12 k-points) on 16 vCPUs.", "r²SCAN+SOC single point with band energies, 2 runs (12 atoms, 40 k-points, bands at 99 k-points): 89 s to 1.9 min each on 16 vCPUs (Intel Xeon).", "BoltzTraP2, band interpolation and Boltzmann transport, 3 runs (12 atoms, 11 bands): from 15 s (330 irreducible k-points) to 19 s (215 irreducible k-points) on 4 vCPUs (Intel Xeon), summing to 50 s.", "BoltzTraP2, band interpolation and search for valleys (12 atoms, 11 bands, 138 irreducible k-points): 4 s on 4 vCPUs (Intel Xeon).", "Together these used 3.4 vCPU-hours."]}}